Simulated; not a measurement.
{"formula": "Yb2PdWO6", "space_group": "C2/m", "property": "plasma frequency and Fermi velocity", "method": {"name": "r²SCAN+U (U = 3 eV on W)", "program": "The DFT code and BoltzTraP2 26.3.1", "known_error": "In our tests on 28 metals, its plasma frequencies missed the measured ones by 13% in the median and were mostly too high, most of all in the magnets Fe and FeSn, at 1.7 and 2.6 times the measured."}, "notes": ["BoltzTraP2 interpolated the bands from 1188 irreducible k-points. The sums over the Fermi surface are at 300 K, without spin–orbit coupling. The plasma frequency is Drude's, unscreened. All electrons are taken to have one mean free path λ, which isn't calculated. Correlations that make electrons heavier are left out.", "These figures depend on the U, and this method can leave a real Mott insulator metallic.", "These are the figures of the magnetic order that is given, and can change much with that order.", "The remaining notes are on the crystal's structure and ground state.", "r²SCAN binds trivalent Yb too weakly, by about 0.6 eV for each Yb atom beyond its usual error, and divalent YbCl₂ by 0.4, in our tests against measurement. It also puts Yb's filled 4f levels too high, which narrows the gap of a compound of divalent Yb or closes it.", "r²SCAN+U can choose the wrong magnetic order, or give one to a crystal that really has none."], "caution": "The crystal's structure or ground state is in some doubt; see the notes after the results.", "values": {"plasma_frequency_eV": 0.36, "rms_fermi_velocity_1e5_m_per_s": 0.22, "resistivity_times_mean_free_path_1e-16_ohm_m2": 94.4, "lowest_plasma_frequency_eV": 0.2, "highest_plasma_frequency_eV": 0.42, "resistivity_times_mean_free_path_along_best_axis_1e-16_ohm_m2": 64.7, "resistivity_times_mean_free_path_along_worst_axis_1e-16_ohm_m2": 249, "spin_polarisation_of_current_percent": -100}, "structure": {"cell": {"a": 10.052, "b": 5.398, "c": 5.175, "beta": 112.12}, "sites": [["Yb", "4i", 0.2357, 0, 0.7136], ["Pd", "2a", 0, 0, 0], ["W", "2d", 0, 0.5, 0.5], ["O", "4i", 0.3328, 0, 0.1704], ["O", "8j", 0.0935, 0.2532, 0.353]], "relaxed_in": "r²SCAN+U (U = 3 eV on W)", "starting_structure": "a calculated one from the Alexandria database"}, "ground_state": {"method": "r²SCAN+U", "program": "dft", "energy_above_hull_meV_per_atom": 244, "magnetic_order": "ferromagnetic", "kind_of_order_is_decided_in_this_method": false}, "notes_on_the_results": {"notes": ["The plasma frequency is 0.42 eV at 24° from [101], 0.40 along b and 0.20 at 13° from [10−1], with a root mean square of 0.36.", "The resistivity times λ is 64.7 × 10⁻¹⁶ Ω m² along b, 81.3 at 26° from [101] and 249 at 12° from [10−1], with a harmonic mean of 94.4.", "The mean plasma frequency is 0.00 eV for the majority spin and 0.36 eV for the minority spin, which add in squares. In these sums the two spins have 0.00 and 1.35 states per eV and atom. With one relaxation time, the current's spin polarisation is 100%, in favour of the minority spin.", "The remaining notes are on the crystal's structure and ground state.", "The magnetic order is undecided, since the lowest states are too close to rank with confidence.", "The crystal comes out as a metal with its U, which suits insulators: a U favours moments, and an order of charges or orbitals that would open a gap can be missed."]}, "run_times": {"this_property": ["r²SCAN+U single point with band energies, 6 runs (10 atoms, 810 k-points, spin-polarised): from 2.2 min (bands at 433 k-points) to 3.6 min (bands at 594 k-points) on 16 vCPUs (Intel Xeon), summing to 17 min.", "BoltzTraP2, band interpolation and Boltzmann transport, 3 runs (10 atoms, 4 bands): from 3 s (160 irreducible k-points) to 5 s (1,188 irreducible k-points) on 4 vCPUs (AMD EPYC), summing to 11 s.", "Together these used 4.5 vCPU-hours."]}}